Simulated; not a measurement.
{"formula": "TiTaAl", "space_group": "Pnma", "property": "plasma frequency and Fermi velocity", "method": {"name": "r²SCAN", "program": "The DFT code and BoltzTraP2 26.3.1", "known_error": "In our tests on 28 metals, its plasma frequencies missed the measured ones by 13% in the median and were mostly too high, most of all in the magnets Fe and FeSn, at 1.7 and 2.6 times the measured."}, "notes": ["BoltzTraP2 interpolated the bands from 3211 irreducible k-points. The sums over the Fermi surface are at 300 K, without spin–orbit coupling. The plasma frequency is Drude's, unscreened. All electrons are taken to have one mean free path λ, which isn't calculated. Correlations that make electrons heavier are left out."], "caution": "The crystal's structure or ground state is in some doubt; see the notes after the results.", "structure": {"cell": {"a": 5.335, "b": 4.487, "c": 8.423}, "sites": [["Ti", "4c", 0.1129, 0.25, 0.1882], ["Ta", "4c", 0.1538, 0.25, 0.5243], ["Al", "4c", 0.1789, 0.25, 0.8513]], "relaxed_in": "r²SCAN", "starting_structure": "a calculated one from the Open Quantum Materials Database"}, "values": {"plasma_frequency_eV": 2.14, "rms_fermi_velocity_1e5_m_per_s": 2.05, "resistivity_times_mean_free_path_1e-16_ohm_m2": 23.9, "lowest_plasma_frequency_eV": 1.85, "highest_plasma_frequency_eV": 2.5, "resistivity_times_mean_free_path_along_best_axis_1e-16_ohm_m2": 18.5, "resistivity_times_mean_free_path_along_worst_axis_1e-16_ohm_m2": 30.3}, "ground_state": {"method": "r²SCAN", "program": "dft", "energy_above_hull_meV_per_atom": 64, "magnetic_order": "none"}, "notes_on_the_results": {"notes": ["The plasma frequency is 2.50 eV along b, 2.03 along a and 1.85 along c, with a root mean square of 2.14. On their own k-mesh, these sums have 0.71 states per eV and atom at the Fermi level.", "The resistivity times λ is 18.5 × 10⁻¹⁶ Ω m² along b, 25.9 along a and 30.3 along c, with a harmonic mean of 23.9.", "The remaining notes are on the crystal's structure and ground state.", "The crystal lies 64 meV per atom above another structure of this formula, one built by analogy with a form of TiTaGa, in space group P6_3/mmc."]}, "run_times": {"this_property": ["r²SCAN single point with band energies, 10 runs (12 atoms, 240 k-points): from 9 s (bands at 80 k-points) to 61 s (bands at 1,605 k-points) on 16 vCPUs (Intel Xeon), summing to 4.2 min.", "BoltzTraP2, band interpolation and Boltzmann transport, 4 runs (12 atoms, 7 bands): from 2 s (80 irreducible k-points) to 11 s (1,188 irreducible k-points) on 4 vCPUs (AMD EPYC), summing to 20 s.", "BoltzTraP2, band interpolation and Boltzmann transport (12 atoms, 7 bands, 3,211 irreducible k-points): 36 s on 32 vCPUs (Intel Xeon).", "Together these used 88 vCPU-minutes."]}}